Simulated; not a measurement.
{"formula": "CsMoH2Br8", "space_group": "P-1", "property": "magnetic ground state among collinear orders", "method": {"name": "r²SCAN+U+rVV10 (U = 2.7 eV on Mo)", "program": "dft", "known_error": "On oxides and halides with a U in our tests, it told rightly whether a magnet has a net moment or is an antiferromagnet in 158 of 184, missed measured ordered moments by 0.3 μB on average, and gave an order to 10 of 11 that really have none. Its competing phases and elements may have used any of our builds. Put on one zero, their energies agreed within 0.13 meV per atom in nine of ten, but about one magnetic run in fifty ended in another state."}, "notes": ["The moments are spins alone, and a site's is that within a sphere whose radius is about 0.4 of its atom's shortest bond. That holds only a third to three quarters of a 4d or 5d ion's spin.", "A label such as Br1 counts that element's sites, in the structure's order."], "caution": "Some of these results are doubtful; see the notes after them.", "values": {"magnetic_order": "ferromagnetic", "kind_of_order_is_decided_in_this_method": false, "net_moment_μB_per_formula_unit": 1.0, "magnetisation_T": 0.034, "site_moments_μB": {"Mo": 1.06, "Br1": -0.07, "Br2": -0.03}, "list_of_orders": [{"order": "parallel spins", "energy_meV_per_magnetic_atom": 0}, {"order": "spins opposed in none of the Mo–Mo pairs at 6.48 Å, none at 6.60 Å and all at 8.39 Å", "energy_meV_per_magnetic_atom": 0.2}, {"order": "spins opposed in all of the Mo–Mo pairs at 6.48 Å, none at 6.60 Å and all at 8.39 Å", "energy_meV_per_magnetic_atom": 2.5}, {"order": "spins opposed in all of the Mo–Mo pairs at 6.48 Å, none at 6.60 Å and none at 8.39 Å", "energy_meV_per_magnetic_atom": 2.6}]}, "structure": {"cell": {"a": 6.601, "b": 6.48, "c": 9.234, "alpha": 91.67, "beta": 61.31, "gamma": 81.49}, "sites": [["Cs", "1a", 0, 0, 0], ["Mo", "1b", 0, 0, 0.5], ["H", "2i", 0.5383, 0.628, 0.2861], ["Br", "2i", 0.005, 0.316, 0.6561], ["Br", "2i", 0.3083, 0.1068, 0.2364], ["Br", "2i", 0.3175, 0.7889, 0.5457], ["Br", "2i", 0.332, 0.446, 0.8912]], "relaxed_in": "r²SCAN+U+rVV10 (U = 2.7 eV on Mo)", "starting_structure": "a calculated one from the Alexandria database"}, "ground_state": {"method": "r²SCAN+U+rVV10", "program": "dft", "energy_above_hull_meV_per_atom": 66}, "notes_on_the_results": {"notes": ["By their coarse meshes of k-points, the list's energies can be several meV off.", "The crystal's relaxation moved far from the starting structure.", "The crystal's strongest bonds, judged by their lengths, formed layers before its relaxation, and now form a three-dimensional network.", "The magnetic order is undecided, since the lowest states are too close to rank with confidence. One of them has opposed spins and no net moment, and the values are for another.", "This is the lowest state found from 14 collinear starts. The list's distances and energies, per Mo, are from rougher runs with fewer k-points, on the structure relaxed from parallel spins. With the full k-points, and relaxed only where that promised a gain, the best other state lies 0.2 meV per Mo higher. The gap depends on the order: in r²SCAN+U+rVV10 and on the same k-points, another state, with opposed spins and no net moment, has a gap that is 0.07 eV wider. In the rougher runs, an opposed order at +3.1 meV per Mo has a gap in r²SCAN+U+rVV10 that is 0.21 eV wider than parallel spins'. The list leaves out further states, from +3.0 up.", "The electrons with a U may settle in several states, and this is the lowest that a search found in this cell.", "The gap in r²SCAN+U+rVV10 may be too narrow, but a U on Mo or W can also open a gap in a crystal that is really a metal."]}}